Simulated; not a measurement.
{"formula": "SrYBi2", "space_group": "R-3m", "property": "orbital make-up of the electronic states", "method": {"name": "r²SCAN+rVV10, with Löwdin's projections of the states", "program": "our DFT code", "known_error": "In our tests on 61 crystals, our DFT code and VASP agreed within 0.05 eV on a centre and 1 point on a share nine times in ten, but another choice of orbitals often changes a share by 10 to 60% of itself, and typically moves a centre by 0.1 eV, or by 0.3 for an early metal's d and 0.7 for a metal's p."}, "notes": ["Our DFT code projects the states on free atoms' orbitals, made orthogonal by Löwdin's method, and our own script averages over energy, so counts and shares are approximate.", "A shell's centre is the mean energy of the middle 80% of its filled states, over all its element's atoms, and its marks are the means around their 10% and 90% points. Its count includes its share of the bonds, so a formally empty shell has one too.", "Energies are from the Fermi level, and states are counted down to −17 eV. A shell may have gaps between its marks, so its centre is a mean and needn't be a level. Weight in a distant band can pull a mark far out, and the centre too.", "Densities of states are of both spins, and are converged to about 5%, except beside narrow peaks and in dips. Those at the Fermi level are averaged over about 0.1 eV, so beside a steep edge they take in its tail.", "The rest of the states lies in shells that aren't named, such as most elements' outer s, or in no orbital, as between the atoms. Most metals' empty p shells aren't projected on, so their neighbours' counts and shares take in part of that weight.", "The empty d shell of Sr is projected on for the shares, and not for the counts.", "The d shells of Sr and Y are wide enough to take in part of the neighbours' states, so their weight in the filled states and at the Fermi level can be too high.", "These states are calculated without spin–orbit coupling, which would split Bi 6p."], "values": {"filled_shells": {"Y 4d": {"electrons_per_atom": 1.9, "centre_eV": null, "lower_mark_eV": null, "upper_mark_eV": -0.5}, "Bi 6s": {"electrons_per_atom": 1.7, "centre_eV": -9.89, "lower_mark_eV": -10.2, "upper_mark_eV": -9.4}, "Bi 6p": {"electrons_per_atom": 4.1, "centre_eV": -1.23, "lower_mark_eV": -2.5, "upper_mark_eV": -0.3}}, "states_at_the_fermi_level_per_eV_per_atom": 0.59, "mean_states_per_eV_per_atom_in_ranges_from_the_fermi_level": {"−1.5 to 0 eV": 1.16, "−0.3 to 0 eV": 0.84, "0 to 0.3 eV": 0.42, "0 to 1.5 eV": 0.18}, "shares_at_the_fermi_level_percent": {"Bi 6p": 74, "Sr 4d": 13, "Y 4d": 10, "Bi 6s": 1, "the rest": 3}, "states_at_the_fermi_level_per_eV_per_atom_of_its_element": {"Sr 4d": 0.31, "Y 4d": 0.24, "Bi 6s": 0.006, "Bi 6p": 0.87}}, "structure": {"cell": {"a": 4.545, "c": 23.364}, "sites": [["Sr", "3a", 0, 0, 0], ["Y", "3b", 0, 0, 0.5], ["Bi", "6c", 0, 0, 0.2419]], "relaxed_in": "r²SCAN+rVV10", "starting_structure": "a calculated one from the Alexandria database"}, "ground_state": {"method": "r²SCAN+rVV10", "program": "our DFT code", "energy_above_hull_meV_per_atom": 94, "magnetic_order": "none"}, "notes_on_the_results": {"notes": ["Part of Y 4d lies far down, among the s bands, which pull its lower mark down to −7.4 eV, and can pull its centre too, which comes out at −1.52 eV, so neither is given as a value.", "Within 1.5 eV of the Fermi level the density of states, per eV and atom and averaged over about 0.1 eV, is highest (2.24) at −0.75 eV. It stays above half of that from −1.08 to −0.48 eV. Within 1.5 eV of the Fermi level it is lowest (0.029) at +1.15 eV."]}, "run_times": {"this_property": ["Our DFT code, r²SCAN+rVV10 single point with density of states, 2 runs (4 atoms, 9×9×9 k-mesh, 17×17×17 k-mesh for the density of states): 13 to 25 s each on 16 vCPUs.", "Of these, the runs added for the analysis of the shells (methods run: r²SCAN+rVV10) used 6.7 vCPU-minutes.", "Of these, the runs added for the analysis of the Fermi level (methods run: r²SCAN+rVV10) used 3.5 vCPU-minutes.", "A calculation may also rest on runs that weren't added for it."]}}